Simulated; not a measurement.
{"formula": "La2Mn3Sb3O14", "space_group": "C2/m", "property": "Bader charges", "method": {"name": "r²SCAN+U (U = 1.7 eV on Mn), with Bader's analysis of the density", "program": "our DFT code", "known_error": "In our tests on over 100 crystals, our DFT code's and VASP's mean charges of an element differed by 0.01 e in the median, and by about 0.3 e at most, in perchlorates, where our DFT code's match a calculation with all the electrons."}, "notes": ["Sites are numbered by element in the order of the structure's list, and are given only where an element's atoms differ by 0.05 e or more.", "A Bader charge is not an oxidation state: in a salt it's usually smaller, and in an alloy it also counts how the atoms share the space.", "Our own script averages the atoms' charges, and gives any maximum of the density on a bond between two like atoms of a non-metal or metalloid to those atoms.", "The values leave out spin–orbit coupling.", "The remaining notes are on the crystal's structure and ground state.", "In our tests on oxides of divalent Mn or Ni, the gap in r²SCAN with a U was mostly too narrow, by up to 1.8 eV.", "r²SCAN+U can choose the wrong magnetic order, or give one to a crystal that really has none."], "caution": "The crystal's structure or ground state is in some doubt; see the notes after the results.", "values": {"mean_charges_e": {"La": 2.18, "Mn": 1.67, "Sb": 3.09, "O": -1.33}, "charges_of_unlike_sites_e": {"Mn1": 1.91, "Mn2": 1.56, "O1": -1.39, "O2": -1.35, "O3": -1.27, "O4": -1.34, "O5": -1.31}, "mean_basin_volumes_Å3": {"La": 17.6, "Mn": 10.3, "Sb": 8.9, "O": 13.3}}, "structure": {"cell": {"a": 12.683, "b": 7.364, "c": 7.272, "beta": 124.67}, "sites": [["La", "2a", 0, 0, 0], ["La", "2c", 0, 0, 0.5], ["Mn", "2b", 0, 0.5, 0], ["Mn", "4f", 0.25, 0.25, 0.5], ["Sb", "2d", 0, 0.5, 0.5], ["Sb", "4e", 0.25, 0.25, 0], ["O", "4i", 0.1452, 0, 0.398], ["O", "4i", 0.1749, 0, 0.9169], ["O", "4i", 0.4321, 0, 0.6849], ["O", "8j", 0.1241, 0.3005, 0.6731], ["O", "8j", 0.1287, 0.2908, 0.076]], "relaxed_in": "r²SCAN+U (U = 1.7 eV on Mn)", "starting_structure": "a calculated one from the Materials Project"}, "ground_state": {"method": "r²SCAN+U", "program": "our DFT code", "energy_above_hull_meV_per_atom": 46, "magnetic_order": "ferrimagnetic", "kind_of_order_is_decided_in_this_method": false}, "notes_on_the_results": {"notes": ["The remaining notes are on the crystal's structure and ground state.", "The magnetic order is undecided, since the lowest states are too close to rank with confidence.", "The gap depends on the order: in r²SCAN+U and on the same k-points, another state, with opposed spins and no net moment, has a gap that is 0.16 eV wider."]}, "run_times": {"this_property": ["Our DFT code, r²SCAN+U single point with Bader charges (22 atoms, 144 k-points, spin-polarised): 64 s on 16 vCPUs (AMD EPYC)."]}}